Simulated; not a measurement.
{"series": "adsorption of a growth species, as the crystal changes (reaction: GaH(g) → GaH*; face: (000-1)-2×2 with metal adatoms; cover: none)", "what_changes": "the crystal", "about": "These values are gathered from the members' own records, and the series may have further members that aren't given here. A pair of members is compared in the methods that have both. The methods disagree on it if two put it in opposite orders, each by more than any stated margin, and it's otherwise too close to tell if one is within that margin. Signs are counted likewise. A percentage is null where the mean size is within the margin. Agreement between methods doesn't show that they're right.", "quantities": [{"quantity": "the adsorption energy, in eV", "methods_and_checks": ["Plane-wave PAW DFT on slabs in the DFT code, with no zero-point terms. A learned potential proposed the structures, r²SCAN+rVV10 converged them, and any other method is a single point on those. This sort of step hasn't been checked against measurements. Where 17 of our saddles' energies from the gas were set against experiments, mostly for small molecules on silicon and metals, r²SCAN+rVV10 was off by 0.38 eV on average (70% of their mean size), and too low in 16. On the same structures the error was 0.30 eV (55%) in rev-vdW-DF2, 0.28 eV (51%) in RPBE. RPBE has no dispersion term, so can put a state that dispersion binds, as it does a large adsorbed molecule, far too high. The methods' agreement is therefore also counted without it."], "members": [{"member": "AlN", "note": "Its own record lists a doubt. It opens a bond of the surface's as it binds.", "r²SCAN+rVV10": -2.43, "HSE06-D3(BJ)": -2.49, "rev-vdW-DF2": -2.07, "RPBE": -1.66, "ωB97M-V": -2.22}, {"member": "GaN", "note": "Its own record lists a doubt. It opens a bond of the surface's as it binds.", "r²SCAN+rVV10": -3.63, "HSE06-D3(BJ)": -3.83, "rev-vdW-DF2": -3.37, "RPBE": -2.92}, {"member": "InN", "note": "Its own record lists a doubt. It opens a bond of the surface's as it binds.", "r²SCAN+rVV10": -4.16, "HSE06-D3(BJ)": -4.3, "rev-vdW-DF2": -3.67, "RPBE": -3.25}], "agreement": {"margin": 0.03, "all methods but RPBE": {"on_each_member's_sign": {"agree": 3, "disagree": 0}, "on_each_pair's_order": {"agree": 3, "disagree": 0}}, "all methods": {"on_each_member's_sign": {"agree": 3, "disagree": 0}, "on_each_pair's_order": {"agree": 3, "disagree": 0}}, "HSE06-D3(BJ) against r²SCAN+rVV10": {"on_each_member's_sign": {"agree": 3, "disagree": 0}, "on_each_pair's_order": {"agree": 3, "disagree": 0}, "mean_difference": -0.133, "mean_absolute_difference_as_percent_of_the_mean_size": 3.9, "mean_absolute_difference_in_changes_between_members_as_percent_of_their_mean_size": 8.1}, "rev-vdW-DF2 against r²SCAN+rVV10": {"on_each_member's_sign": {"agree": 3, "disagree": 0}, "on_each_pair's_order": {"agree": 3, "disagree": 0}, "mean_difference": 0.37, "mean_absolute_difference_as_percent_of_the_mean_size": 10.9, "mean_absolute_difference_in_changes_between_members_as_percent_of_their_mean_size": 13.3}, "RPBE against r²SCAN+rVV10": {"on_each_member's_sign": {"agree": 3, "disagree": 0}, "on_each_pair's_order": {"agree": 3, "disagree": 0}, "mean_difference": 0.797, "mean_absolute_difference_as_percent_of_the_mean_size": 23.4, "mean_absolute_difference_in_changes_between_members_as_percent_of_their_mean_size": 11.6}}}]}